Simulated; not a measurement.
{"formula": "Rb3Np(PO4)2", "space_group": "P-3m1", "property": "Mössbauer parameters", "of": {"nucleus": "237Np"}, "method": {"name": "r²SCAN", "program": "dft", "known_error": "In our tests its isomer shifts missed 6 measured ones by 6 mm/s on average, of a range of 92."}, "notes": ["The parameters are for atoms at rest. They are calculated with harder PAW data than usual. Velocities are for the γ ray of 59.54 keV. They are calculated without the U, on the structure and in the magnetic order that r²SCAN+U gave. The coupling is eQVzz, for the ground level's tabulated quadrupole moment Q of +3886 mb (Stone, IAEA, INDC(NDS)-0833, 2021).", "The isomer shift is against NpAl₂, from the density at the nucleus by a straight line that is fitted to the measured shifts of 6 sites. So few sites, of which only one is in a metal, make the known error itself unsure. The one of Np(VI) was missed by 16 mm/s when it was left out of the fit. We haven't compared this nucleus's calculated couplings with measured ones.", "Spin–orbit coupling is left out, which can move the gradients at and beside Np. In our tests it moved some heavy elements' by next to nothing, and Bi's in Bi₂Se₃ by over half.", "The gradients are those of the magnetic state, whose order, uneven filling of the orbitals or slight distortion can give a site a gradient or an asymmetry that the structure's symmetry forbids.", "The remaining notes are on the crystal's structure and ground state.", "The ground state's moments on neptunium are the spins alone, without the orbital moments that spin–orbit coupling brings. The real moments on neptunium, and their order, may be quite different, or they may vanish.", "With spin–orbit coupling a gap in r²SCAN+U is usually too narrow, so it needn't be nearer the real one than the gap without.", "r²SCAN+U can choose the wrong magnetic order, or give one to a crystal that really has none."], "caution": "The crystal's structure or ground state is in some doubt; see the notes after the results.", "structure": {"cell": {"a": 5.881, "c": 8.019}, "sites": [["Rb", "1a", 0, 0, 0], ["Rb", "2d", "1/3", "2/3", 0.2642], ["Np", "1b", 0, 0, 0.5], ["P", "2d", "1/3", "2/3", 0.7394], ["O", "2d", "1/3", "2/3", 0.9275], ["O", "6i", 0.1904, 0.8096, 0.67]], "relaxed_in": "r²SCAN+U (U = 1 eV on Np)", "starting_structure": "a calculated one from the Alexandria database"}, "values": {"sites": {"Np": {"isomer_shift_mm_per_s": 34, "quadrupole_coupling_mm_per_s": null}}}, "ground_state": {"method": "r²SCAN+U", "program": "dft", "energy_above_hull_meV_per_atom": 3, "magnetic_order": "antiferromagnetic", "kind_of_order_is_decided_in_this_method": false}, "notes_on_the_results": {"notes": ["At Np the calculation gives a quadrupole coupling eQVzz of +29.56 mm/s, from Vzz = +15.1 along c and η = 0.00, with Vzz in 10²¹ V/m².", "No quadrupole coupling is given as a value, since the f shell may be partly filled, and this calculation can't be relied on for which of its orbitals are filled.", "No hyperfine field is given, since at Np it usually comes mostly from the 5f electrons' orbital moment, which needs spin–orbit coupling.", "The remaining notes are on the crystal's structure and ground state.", "The magnetic order is undecided, since the lowest states are too close to rank with confidence.", "The gap depends on the order: in r²SCAN+U and on the same k-points, another state, with a net moment of 4.0 μB per formula unit, has a gap that is 0.07 eV narrower.", "The electrons with a U may settle in several states, and this is the lowest that a search found in this cell."]}, "run_times": {"this_property": ["r²SCAN single point, 2 runs (28 atoms, spin-polarised): 27 s (24 k-points) and 56 s (90 k-points) on 16 vCPUs (Intel Xeon).", "r²SCAN single point with electric field gradients (28 atoms, 90 k-points, spin-polarised, 800 eV cutoff): 57 s on 16 vCPUs (AMD EPYC).", "Together these used 37 vCPU-minutes."]}}